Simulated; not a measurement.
{"conductor": "Mo (bcc)", "boundary": "Σ3 (44-5)/(-2-27)[1-10] asymmetric tilt boundary", "disorientation_deg": 60.0, "series": ["The resistance of grain boundaries in Mo (bcc): the misorientation of the (111) twin, on other planes through [1-10]", "The resistance of the Σ3 (44-5)/(-2-27)[1-10] asymmetric tilt boundary in cubic conductors"], "method": "Landauer transmission at zero bias between two semi-infinite perfect crystals, from plane-wave PAW DFT in our DFT code, in r²SCAN, PBEsol and LAK (the meta-GGA of Lebeda, Aschebrock and Kümmel), all on one structure. The junction's potential comes from a slab of 238 atoms, with about 15 Å or more of each crystal, k-points that span 38 Å or more, a Gaussian smearing of 0.1 eV and no search for lower electronic states. Each crystal's potential comes from a bulk run of its own. The plane waves fade out smoothly around 450 eV in r²SCAN, 300 eV in PBEsol and 570 eV in LAK. The conductance per area, G, is averaged over the electrons' energies at 300 K, with the atoms at rest, and is summed over 295 inequivalent k-points in r²SCAN, which the program refined. With G₁ and G₂ the perfect crystals' ballistic conductances, the specific resistance is 1/G − (1/G₁ + 1/G₂)/2, a formula that takes the arriving electrons' directions to be randomised. 1 fΩ m² is 10⁻¹⁵ Ω m². In r²SCAN, PBEsol and LAK we left out the program's second self-consistent run, at 300 K and on refined k-points.", "structure_found_by": "The clean boundary is flat, ordered and at 0 K. 1,378 trials on interatomic potentials, ranked by the learned potential PET-MAD, proposed its forms. r²SCAN relaxed the best in a periodic bicrystal, whose boundaries are about 14 Å apart, and this is the lowest that ended soundly, or the simplest that ties with it. It was then set between two perfect crystals at r²SCAN's lattice, which were held at the offset of that bicrystal's grains, and r²SCAN relaxed the 20 Å between them again, in a slab with about 7 Å or more of each.", "tests": "On 15 ordered grain boundaries in 11 conductors, 25 Å of each crystal in the slab changed the resistance by at most 0.5%. Relaxing a region about 10 Å thicker around each of those boundaries changed its resistance by at most 2%. As a second code, SIESTA with TBtrans repeated 200 of our smaller ordered boundaries in PBEsol, on the same structures and by the same formula. Of those, 95 had a guest, and 183 were drawn at random. It gave no result on 2 more. Our DFT code's whole resistance differed from SIESTA's by a median 1.3%, and by at most 20%.", "lab_check": "This method missed its lab check. As a share of what measured polycrystals show for each boundary crossed, which is itself uncertain by up to twofold, the median resistance of clean coincidence boundaries was about 90% in Al, 20% in Cu and 20% in Ni. Against less certain measurements it was about 50% in Au and 80% in Mo. Aluminium's coherent twin resisted 9 times as much as in its one measurement, in each of two programs. Earlier studies by this method missed too, as real boundaries in bulk metals resisted more than the calculated ones.", "doubts": ["Some of these results are doubtful; see the notes after them."], "results": {"r²SCAN": {"specific_resistance_fOhm_m2": 0.697, "conductance_per_fOhm_m2": 0.6587, "perfect_crystal's_ballistic_conductance_per_fOhm_m2": {"lower grain": 1.21, "upper grain": 1.23}, "percent_of_channels_reflected": {"lower grain": 45.5, "upper grain": 46.3}, "percent_that_must_reflect_for_want_of_a_channel_at_the_same_wavevector_of_this_cell": {"lower grain": 5.0, "upper grain": 6.0}, "program's_estimate_of_the_k_sum's_error_in_the_conductance_percent": 0.8}, "PBEsol": {"specific_resistance_fOhm_m2": 0.682, "conductance_per_fOhm_m2": 0.6769, "perfect_crystal's_ballistic_conductance_per_fOhm_m2": {"lower grain": 1.25, "upper grain": 1.26}, "percent_of_channels_reflected": {"lower grain": 45.9, "upper grain": 46.4}, "percent_that_must_reflect_for_want_of_a_channel_at_the_same_wavevector_of_this_cell": {"lower grain": 5.0, "upper grain": 6.0}, "program's_estimate_of_the_k_sum's_error_in_the_conductance_percent": 0.8}, "LAK": {"specific_resistance_fOhm_m2": 0.719, "conductance_per_fOhm_m2": 0.6355, "perfect_crystal's_ballistic_conductance_per_fOhm_m2": {"lower grain": 1.16, "upper grain": 1.18}, "percent_of_channels_reflected": {"lower grain": 45.2, "upper grain": 46.2}, "percent_that_must_reflect_for_want_of_a_channel_at_the_same_wavevector_of_this_cell": {"lower grain": 4.0, "upper grain": 6.0}, "program's_estimate_of_the_k_sum's_error_in_the_conductance_percent": 0.8}}, "range_across_methods_as_percent_of_their_mean": 5.3, "resistivity_that_one_such_boundary_across_a_line_every_10_nm_would_add_uOhm_cm": {"r²SCAN": 6.97, "PBEsol": 6.82, "LAK": 7.19}, "copper_calculated_likewise": {"boundary": "Σ5 (210)[001] symmetric tilt boundary", "specific_resistance_fOhm_m2": {"r²SCAN": 0.142, "PBEsol": 0.14, "LAK": 0.146}, "this_boundary's_over_that": {"r²SCAN": 4.9, "PBEsol": 4.9, "LAK": 4.9}}, "the_boundary": {"about": "In r²SCAN, for the clean boundary in the periodic bicrystal. A bond joins atoms within 3.8 Å. An atom is disturbed if its neighbours lie, as a root mean square, over a tenth of the shortest bond from their places in either grain.", "lattice_constants_A": [3.151, 3.151, 3.151], "energy_J_m2": 0.95, "excess_volume_A3_per_A2": 0.09, "repeat's_area_A2": 75.0, "the_boundary's_plane_is": "no mirror or glide plane", "disturbed_atoms_per_nm2": 24.0, "net_bonds_missing_per_nm2": 4.0, "shortest_distances_A": {"bicrystal": {"Mo–Mo": 2.48}, "bulk": {"Mo–Mo": 2.73}}}, "its_electrons": {"method": "r²SCAN", "percent_reflected_at_0.15_eV_below_the_Fermi_level_at_it_and_0.15_eV_above": [45, 46, 47], "least_and_most_Bader_charge_e": {"between_the_crystals": {"Mo": [-0.14, 0.06]}, "in_the_lower_crystal": {"Mo": 0.01}}}, "structure": {"repeat_in_the_plane_A": [[4.4559, 0.0, 0.0], [-2.2279, 16.8205, 0.0]], "lower_crystal": {"fills_the_heights_below_A": 3.966, "vectors_A": [[-4.4559, 0.0, 0.0], [-2.2279, -16.8205, 0.0], [-2.2279, -6.4921, 0.2087]], "atoms_A": [["Mo", 1.114, 3.246, 6.783]]}, "atoms_between_A": [["Mo", 1.114, 3.529, 4.074], ["Mo", 1.114, 13.86, 4.281], ["Mo", 3.342, 7.377, 4.485], ["Mo", 1.114, 0.88, 4.7], ["Mo", 1.114, 11.215, 4.908], ["Mo", 3.342, 4.723, 5.107], ["Mo", -1.114, 15.05, 5.323], ["Mo", 1.114, 8.562, 5.525], ["Mo", 3.342, 2.061, 5.739], ["Mo", -1.114, 12.396, 5.947], ["Mo", 1.114, 5.903, 6.147], ["Mo", 1.114, 16.224, 6.368], ["Mo", -1.114, 9.743, 6.57], ["Mo", 1.114, 3.247, 6.776], ["Mo", 1.114, 13.578, 6.999], ["Mo", 3.342, 7.087, 7.19], ["Mo", 1.114, 0.586, 7.413], ["Mo", 1.114, 10.926, 7.619], ["Mo", 3.342, 4.425, 7.815], ["Mo", -1.114, 14.748, 8.05], ["Mo", 1.114, 8.272, 8.243], ["Mo", 3.342, 1.759, 8.444], ["Mo", -1.114, 12.095, 8.672], ["Mo", 1.114, 5.619, 8.851], ["Mo", 1.114, 15.926, 9.088], ["Mo", -1.114, 9.447, 9.287], ["Mo", 1.114, 2.955, 9.484], ["Mo", 1.114, 13.271, 9.723], ["Mo", 3.342, 6.801, 9.893], ["Mo", 1.114, 0.294, 10.127], ["Mo", 1.114, 10.615, 10.343], ["Mo", 3.342, 4.146, 10.48], ["Mo", -1.114, 14.455, 10.761], ["Mo", 1.114, 7.967, 10.96], ["Mo", 3.342, 1.486, 11.148], ["Mo", -1.114, 11.796, 11.388], ["Mo", 1.114, 5.336, 11.563], ["Mo", 1.114, 15.639, 11.799], ["Mo", -1.114, 9.147, 12.0], ["Mo", 1.114, 2.659, 12.182], ["Mo", 1.114, 12.964, 12.414], ["Mo", 3.342, 6.55, 12.612], ["Mo", -1.114, 16.78, 12.859], ["Mo", 1.114, 10.28, 13.046], ["Mo", 3.342, 4.083, 13.124], ["Mo", -1.114, 14.121, 13.507], ["Mo", 1.114, 7.616, 13.648], ["Mo", 3.342, 1.716, 13.851], ["Mo", -1.114, 11.462, 14.139], ["Mo", 1.114, 16.038, 14.489], ["Mo", 1.114, 4.01, 14.597], ["Mo", -1.114, 8.807, 14.76], ["Mo", 1.114, 13.468, 15.085], ["Mo", 1.114, 1.366, 15.256], ["Mo", 3.342, 6.157, 15.371], ["Mo", 1.114, 10.854, 15.688], ["Mo", -1.114, 15.54, 15.891], ["Mo", 3.342, 3.462, 16.033], ["Mo", 1.114, 8.228, 16.292], ["Mo", -1.114, 12.911, 16.499], ["Mo", 3.342, 0.784, 16.729], ["Mo", 1.114, 5.567, 16.788], ["Mo", -1.114, 10.266, 17.112], ["Mo", 1.114, 14.947, 17.359], ["Mo", 1.114, 2.881, 17.506], ["Mo", 3.342, 7.6, 17.683], ["Mo", 1.114, 12.307, 17.965], ["Mo", 1.114, 0.216, 18.159], ["Mo", 3.342, 4.951, 18.313], ["Mo", 1.114, 9.655, 18.569], ["Mo", -1.114, 14.375, 18.792], ["Mo", 3.342, 2.3, 18.968], ["Mo", 1.114, 7.004, 19.157], ["Mo", -1.114, 11.718, 19.406], ["Mo", 1.114, 16.451, 19.627], ["Mo", 1.114, 4.37, 19.761], ["Mo", -1.114, 9.062, 20.015], ["Mo", 1.114, 13.789, 20.255], ["Mo", 1.114, 1.706, 20.439], ["Mo", 3.342, 6.415, 20.623], ["Mo", 1.114, 11.13, 20.866], ["Mo", -1.114, 15.866, 21.073], ["Mo", 3.342, 3.769, 21.26], ["Mo", 1.114, 8.475, 21.475], ["Mo", -1.114, 13.203, 21.704], ["Mo", 3.342, 1.117, 21.9], ["Mo", 1.114, 5.83, 22.097], ["Mo", -1.114, 10.542, 22.32], ["Mo", 1.114, 15.271, 22.541], ["Mo", 1.114, 3.182, 22.723], ["Mo", 3.342, 7.888, 22.943], ["Mo", 1.114, 12.606, 23.165], ["Mo", 1.114, 0.516, 23.367], ["Mo", 3.342, 5.24, 23.562]], "upper_crystal": {"fills_the_heights_above_A": 23.671, "vectors_A": [[4.4559, 0.0, 0.0], [2.2279, 16.8205, 0.0], [2.2279, 4.7216, 0.2087]], "atoms_A": [["Mo", -1.114, 6.412, 20.646]]}}, "notes_on_the_results": {"doubts": ["In the transmission's longer slab r²SCAN leaves a force of 0.15 eV/Å on a relaxed atom."]}, "run_times": ["r²SCAN relaxation between two leads, in our DFT code (162 atoms): 264 s on 32 vCPUs (AMD EPYC).", "r²SCAN transmission in our DFT code (238 atoms): 6,160 s on 32 vCPUs (AMD EPYC).", "PBEsol transmission in our DFT code (238 atoms): 6,119 s on 32 vCPUs (AMD EPYC).", "LAK transmission in our DFT code, in which at least one calculation stopped for want of memory (238 atoms): 1,125 s on 32 vCPUs (AMD EPYC 9755).", "LAK transmission in our DFT code (238 atoms): 479 s on one H100."]}